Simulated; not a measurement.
{"film": "amorphous In–Ga–Zn oxide (In:Ga:Zn = 1:2:1)", "defect": "two H in an oxygen vacancy", "method": "Plane-wave PAW DFT in VASP 6.6.1, with the potentials In_d, Ga_d_GW, Zn, O and H, at 450 eV, in a periodic amorphous cell of about 72 metal atoms, made self-consistent at the one k-point (¼, ¼, ¼). Each run begins with a rough one in PBEsol, which in a charged cell gives a BRMIX warning, as it starts from neutral atoms. Every run is a single point at a structure that r²SCAN relaxed in our DFT code, in a cell that a learned potential had quenched. A defect's structure is a minimum from a search about one site. It needn't be the lowest there, nor its charge the stable one. The cell has one defect for about 100 O, and a uniform background cancels any charge. Its O are matched to the perfect film's by the least movement, which also names any vacant site, and a distance from the defect is from the nearest of that site and its H. r²SCAN and LAK are meta-GGAs, and HSE06 is a screened hybrid. A shift is a core electron's binding energy, as XPS sees it, less its element's mean in the perfect cell. An initial-state shift has no hole, and is that of the depth of r²SCAN's 1s level, for the metals too. A shift with the hole comes from the cost in total energy of taking an electron from one atom's O 1s, In 3d, Ga 2p or Zn 2p shell and out of the cell, while the valence electrons relax, without spin, and the atoms and the other core electrons are held. That cost less the 1s level's depth is set against its mean over eight O, or two atoms of that metal, drawn at random from the perfect cell, and the difference is added to the initial-state shift. A defect's cell is aligned with the perfect one on the levels of the half of the atoms that lie furthest from the defect. The atoms described are any hydroxyl's O, the nearest metal to any H on metal and, where electrons are trapped, the nearby metal or pair of metals whose spheres gain most s electrons in r²SCAN. Beside an H, those must also match the metals that hold the electrons in our DFT code. If that leaves no O or no metal, the most changed one is added, which is that within 4 Å whose 1s level the defect moves most, up or down. In, Ga and Zn count as bonded to O within 2.65, 2.35 and 2.5 Å, and to H within 2.45, 2.2 and 2.25, and H to O within 1.3.", "film's_making": "The film is modelled by 8 cubic, periodic and stoichiometric cells of 171 atoms, with no surface and no hydrogen of their own. A learned potential cooled each from a melt, at 10 K/ps from 1,900 to 700 K, at no pressure. r²SCAN relaxed the cells to zero pressure, though a cube keeps a shear stress of about 1 GPa, and aged them: it put a vacancy (neutral, and +2) or a proton at each O, or a hydride beside each metal atom, relaxed, undid that and relaxed again, and kept any form that was over 0.04 eV lower with no O–O or metal–metal bond. A wider search can still find lower ones. A sputtered or ALD film isn't made so, and its structure may differ.", "known_errors": "An initial-state shift can have the wrong sign beside a defect: in our first 450 or so defects, r²SCAN's hole added 0.4 to 1.0 eV at a hydroxyl, and took 0.3 to 1.0 eV from a metal with trapped electrons, 0.2 ± 0.1 from a hydride's metal and 0.1 ± 0.2 from an O beside a vacancy. Beside a charged defect that was alone, with no free carriers, the shifts would be roughly 0.2 eV higher for each positive charge and lower for each negative one, which can be 100% of them, and that isn't added. The few drawn atoms leave the zero of the shifts with a hole unsure by about 0.04 eV, or 8% of a shift of 0.5 eV. In five defects' cells, a cutoff of 600 eV or four k-points moved r²SCAN's shifts by at most 0.01 eV, or 2% of their mean size. Between gases, such shifts were within about 5% of those of PySCF with all electrons, though each metal had only two or three gases. No larger cell was tried, and no second code has repeated a film.", "lab_check": "Against hydroxyls' measured O 1s shifts in eight crystalline hydroxides and oxyhydroxides, r²SCAN's were 14% (0.16 eV) off on average, mostly too small, which passes our bar of 25%. LAK's and HSE06's were 12% off. In amorphous InGaZnO₄, ZnGa₂O₄ and ZnAl₂O₄, seven separations of O 1s from a metal's line, less the same in that metal's own oxide, were 92% (0.23 eV) off in r²SCAN, which misses that bar, though the sources themselves scatter by 0.1 to 0.3 eV. The shifts of metal–metal bonds in GaSe and InSe had the right sign and were 33% too small, but are too few for a test. No shift at a vacancy or a hydride was checked.", "series": "XPS shifts: pairs of H in oxygen vacancies in amorphous In–Ga–Zn oxide (In:Ga:Zn = 1:2:1)", "cell": {"name": "cell 8, site 113", "atoms_with_no_defect": "In18 Ga36 Zn18 O99", "side_Å": 12.93, "film's_density_g/cm³": 5.66}, "charge": "+2", "hydrogen_is": "one H on metal and a hydroxyl", "metals_about_the_vacant_site_in_the_perfect_film": "Ga2Zn", "atoms_within_4_Å_of_the_defect_or_described_below,_by_their_numbers_in_this_cell,_xyz_in_Å": "the vacant site: 0.23 0.20 0.36; H 170: 0.00 0.00 0.00; H 171: -0.79 -0.06 2.65; O 157: -0.49 0.87 2.46; Ga 30: -0.22 1.45 -0.67; O 84: -1.59 -1.46 3.32; Zn 57: 0.65 -1.72 -0.47; Ga 39: -3.08 -0.23 3.20; Ga 45: 1.19 1.17 3.14; O 108: 2.44 -0.70 -0.64; O 77: -2.97 -0.47 1.30; O 134: 0.31 1.10 -2.41; Zn 71: -1.92 -2.31 1.65; Zn 70: -1.41 2.64 3.14; O 147: 0.83 2.94 -0.27; O 131: -1.95 2.09 -0.60; Ga 44: 3.08 -0.10 1.01; O 122: -0.72 -2.87 0.28; O 143: 2.53 1.42 1.89; O 75: -3.31 1.69 2.85; Zn 68: -0.59 -2.48 4.61; Zn 66: 2.05 0.47 -2.36; O 101: 2.02 0.03 4.28; O 148: -2.84 0.22 5.17; O 138: 2.44 -1.54 2.01; O 92: 0.63 2.77 3.83; O 76: -2.65 -1.58 -1.58; O 93: 0.35 -2.66 -2.39; In 2: -3.45 1.49 0.66; O 151: -0.60 -1.55 6.28; O 82: 1.86 -3.50 -0.22", "about_this_form": ["The film doesn't go back once this defect is undone, so its changes include a lasting rearrangement."], "atoms": [{"line": "O 1s of atom 157", "is": "a hydroxyl's O", "neighbours_(and_how_many_O_each_metal_has)": "Ga at 1.84 Å (4 O), Zn at 2.11 Å (5 O); H at 0.989 Å", "from_the_defect_Å": 0.99, "in_the_perfect_film": "Ga at 1.83 Å (4 O), Ga at 1.95 Å (6 O), Zn at 1.98 Å (5 O)", "moved_from_there_Å": 0.65, "initial-state_shift_in_r²SCAN_eV": 0.48, "of_which_the_change_from_the_perfect_film_eV": 1.21, "shift_with_the_hole_eV": {"r²SCAN": 1.14, "LAK": 1.27, "HSE06": 1.16}}, {"line": "Ga 2p of atom 30", "is": "the nearest metal to an H on metal", "neighbours": "O at 1.84, 1.85 and 1.86 Å; H at 1.62 Å; nearest metal Zn at 3.00 Å", "from_the_defect_Å": 1.62, "in_the_perfect_film": "O at 1.83, 1.84, 1.84 and 1.84 Å; nearest metal Zn at 3.01 Å", "moved_from_there_Å": 0.22, "initial-state_shift_in_r²SCAN_eV": 0.19, "of_which_the_change_from_the_perfect_film_eV": 0.3, "shift_with_the_hole_eV": {"r²SCAN": 0.04, "LAK": 0.0, "HSE06": 0.06}}], "other_atoms_within_4_Å": {"columns": "the atom (and its neighbours), its distance from the defect in Å, its initial-state shift in r²SCAN, and the change in that from the perfect film, in eV", "rows": ["O 84 (GaZn2) 1.75 -0.09 0.34", "Zn 57 (4 O and 1 H, was 4 O) 1.90 0.72 0.58", "Ga 39 (5 O, was 6 O) 2.36 0.09 0.29", "Ga 45 (4 O) 2.38 -0.01 0.16", "O 108 (Ga2Zn2, was Ga2Zn) 2.58 1.08 1.20", "O 77 (In2GaZn) 2.60 -0.39 -0.33", "O 134 (InGaZn) 2.67 0.07 0.00", "Zn 71 (4 O, was 3 O) 2.72 -0.27 -0.45", "Zn 70 (5 O) 2.81 -0.18 0.33", "O 147 (InGa2) 2.88 0.03 0.05", "O 131 (InGaZn) 2.92 0.29 -0.07", "Ga 44 (4 O) 2.94 0.81 0.81", "O 122 (In2Zn2) 2.98 -0.01 0.18", "O 143 (InGa2) 3.02 0.63 0.47", "O 75 (In2GaZn) 3.08 0.31 0.38", "Zn 68 (4 O) 3.12 0.17 0.24", "Zn 66 (4 O) 3.16 0.00 0.34", "O 101 (InGa2) 3.25 0.08 0.16", "O 148 (InGa3) 3.26 0.63 0.13", "O 138 (Ga3) 3.26 0.49 0.25", "O 92 (Ga2Zn2) 3.38 0.07 0.27", "O 76 (In3, was In3Zn) 3.47 -0.32 -0.61", "O 93 (In2GaZn, was In2Ga) 3.59 0.24 0.62", "In 2 (5 O) 3.66 0.06 -0.02", "O 151 (In2GaZn) 3.92 -0.09 0.05", "O 82 (InGa2Zn, was InGa2) 3.97 0.12 0.57"]}, "initial-state_shifts_in_r²SCAN_of_the_cell's_97_O_other_than_a_hydroxyl's": {"mean_change_from_the_perfect_film_of_the_17_within_4_Å_eV": 0.22, "greatest_eV": {"here": 1.08, "at_the_same_sites_in_the_perfect_film": 0.93}, "number_over_+0.8_eV": {"here": 3, "at_the_same_sites_in_the_perfect_film": 1}}, "rough_addition_to_the_shifts_beside_the_defect_if_it_were_alone,_with_no_background_or_free_carriers,_as_a_point_charge_in_the_film's_calculated_static_permittivity_eV": 0.43, "mean_seconds_for_one_hole_on_16_vCPUs,_with_the_last_two_starting_from_r²SCAN's_orbitals": {"the start in PBEsol": 258, "r²SCAN": 455, "LAK": 523, "HSE06": 2684}, "run_times": ["r²SCAN ground state, with core levels and field gradients, in VASP, 2 runs (171 to 172 atoms): 720 to 869 s each on 16 vCPUs (AMD EPYC, Intel Xeon).", "single points with a core hole in r²SCAN, then LAK, then HSE06, in VASP, 2 runs (172 atoms): 3,816 to 4,030 s each on 16 vCPUs (AMD EPYC).", "LAK ground state, with core levels and field gradients, in VASP (172 atoms): 787 s on 16 vCPUs (Intel Xeon).", "HSE06 ground state, with core levels and field gradients, in VASP (172 atoms): 2,948 s on 16 vCPUs (Intel Xeon)."]}